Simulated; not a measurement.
{"material": "amorphous Mg₀.₇Tb₀.₃O₁.₁₅ on GaN", "family": "amorphous insulators on GaN and silicon carbide", "design": {"channel": "GaN", "host": "Mg", "guest": "Tb", "share": 0.3, "nitrogen": 0}, "what": "one cell of amorphous Mg₀.₇Tb₀.₃O₁.₁₅", "formula": "Mg38Tb16O62", "method": "Quenched from the melt with the learned potential PET-MAD, which also gave the vibrations, and relaxed with its cell in r²SCAN (our DFT code). The gap with vibrations is from one snapshot, so its difference from the gap at rest is noisy. A gap is at Γ. It passes over one filled level for every 20 anions, and up to as many empty ones that are spread over fewer than ten atoms. The optical permittivity is from r²SCAN in VASP.", "check_against_measurements": {"summary": "Barriers for holes were compared with 18 photoemission values from three groups, mostly of simple oxides on GaN. A change of insulator within one group's values was 0.63 eV off, against 1.03 eV for predicting no change, but among the metal oxides alone it was hardly better than predicting no change. Barriers for electrons failed the same check (1.6 eV off, no better than no change), and oxynitrides, the interface's own dipole and the other properties are unchecked.", "properties": {"barrier for holes": {"bar": "missed, with an error in a change of 0.63 eV, where 0.5 was allowed and predicting no change gives 1.03", "least_change_taken_as_resolved": "0.65 eV"}}, "failed": {"barrier for electrons": "an error in a change of 1.63 eV, against a bar of 0.50 and 1.60 for predicting no change"}}, "known_limit": "Against 12 measured cases on GaN and SiC, ten of this method's conduction edges were within about 0.8 eV, as often high as low. MgO's was about 3 eV too low, and that of an oxide of Al and Ti 1.5 eV too high. So a change in the barrier for electrons between insulators was no better than predicting none. Where our DFT code holds a lanthanide's 4f shell in the core, it uses pslibrary's PAW files with an added f projector. That projector was set by agreement with VASP, so a repeat in VASP isn't wholly independent.", "caveats": ["The learned potential treated Tb as Y. DFT has Tb with its 4f shell in the core, so the edges leave out any 4f levels.", "By our own rule, a cell is partly crystallised if its cations' strongest Bragg peak is over half a perfect crystal's. Glassy ones have 0.15 to 0.4 of it, and some lie between.", "The hybrid's gaps of these glasses can miss those of real films by about 2 eV either way. Silica's is 9.9 eV against a measured 8.9 (Afanas'ev and Stesmans, 2000), and MgO's barriers on GaN are 2.3 eV for holes and 0.1 for electrons, against a measured 1.2 and 2.8 (Supardan and colleagues, 2019)."], "quench_ps": 13.8, "partly_crystallised": false, "density_g_cm3": 4.95, "optical_permittivity_zz": 3.293, "gap_ev": {"r2scan": 3.534, "hse06": 4.486, "dielectric_dependent_pbe0": 5.705, "dielectric_dependent_pbe0_with_vibrations": 5.617}, "cations": {"Mg": {"anions_around": 4.316, "median_bond_angstrom": 2.003}, "Tb": {"anions_around": 6.125, "median_bond_angstrom": 2.299}}, "largest_force_left_ev_angstrom": 0.042, "structure_from_learned_potential": {"lattice_angstrom": [[11.401, 0.0, 0.0], [0.0, 11.401, 0.0], [0.0, 0.0, 11.401]], "sites_fractional": [["Mg", 0.7394, 0.9293, 0.2952], ["O", 0.873, 0.8199, 0.2748], ["O", 0.423, 0.6283, 0.2075], ["Tb", 0.4266, 0.5592, 0.6059], ["O", 0.4896, 0.1158, 0.2645], ["O", 0.7712, 0.0437, 0.1627], ["Mg", 0.0473, 0.8094, 0.2977], ["Mg", 0.9286, 0.2929, 0.4134], ["O", 0.4866, 0.3956, 0.6921], ["Mg", 0.5787, 0.7819, 0.4608], ["O", 0.2066, 0.0766, 0.3927], ["O", 0.5683, 0.156, 0.6838], ["Mg", 0.7808, 0.4517, 0.873], ["Tb", 0.0254, 0.5312, 0.2966], ["Tb", 0.9967, 0.3373, 0.9841], ["O", 0.9284, 0.5856, 0.1228], ["O", 0.8125, 0.3725, 0.0186], ["Mg", 0.8477, 0.1618, 0.799], ["Tb", 0.2844, 0.9573, 0.5257], ["O", 0.5238, 0.6095, 0.4491], ["Mg", 0.1116, 0.5939, 0.0702], ["Mg", 0.118, 0.1973, 0.6792], ["O", 0.858, 0.4252, 0.3161], ["O", 0.7346, 0.1128, 0.9204], ["Mg", 0.7353, 0.6502, 0.6559], ["Mg", 0.3818, 0.6232, 0.0432], ["O", 0.5302, 0.5444, 0.978], ["O", 0.6868, 0.0413, 0.4186], ["O", 0.9967, 0.4913, 0.8404], ["O", 0.4466, 0.3223, 0.9683], ["O", 0.7771, 0.244, 0.4893], ["O", 0.416, 0.8564, 0.4314], ["Tb", 0.6621, 0.2095, 0.3254], ["O", 0.7787, 0.4858, 0.5971], ["Mg", 0.4767, 0.9454, 0.2905], ["Mg", 0.5813, 0.0845, 0.8431], ["O", 0.0712, 0.9387, 0.1744], ["O", 0.7817, 0.3206, 0.7661], ["O", 0.7651, 0.6136, 0.8343], ["Mg", 0.1426, 0.1268, 0.0233], ["Mg", 0.4832, 0.191, 0.1044], ["O", 0.6246, 0.9005, 0.8423], ["Mg", 0.2127, 0.0064, 0.2363], ["O", 0.6019, 0.8938, 0.5973], ["O", 0.356, 0.3596, 0.4743], ["O", 0.1981, 0.2785, 0.9483], ["Mg", 0.7999, 0.47, 0.1588], ["Mg", 0.3503, 0.2049, 0.8959], ["O", 0.4041, 0.3475, 0.1994], ["O", 0.0028, 0.2433, 0.8063], ["Mg", 0.9816, 0.9175, 0.6509], ["Mg", 0.7712, 0.2028, 0.061], ["Mg", 0.4583, 0.4507, 0.8543], ["Mg", 0.9421, 0.0505, 0.1936], ["O", 0.3215, 0.5634, 0.7716], ["Mg", 0.3662, 0.9283, 0.0178], ["O", 0.1405, 0.3877, 0.65], ["O", 0.8433, 0.0329, 0.6915], ["Mg", 0.5508, 0.4131, 0.092], ["Mg", 0.8268, 0.0814, 0.5243], ["Mg", 0.5004, 0.8449, 0.7187], ["O", 0.9938, 0.2179, 0.5585], ["Mg", 0.8746, 0.7842, 0.4553], ["O", 0.6025, 0.8308, 0.2906], ["O", 0.595, 0.3681, 0.4214], ["Tb", 0.6583, 0.3224, 0.6189], ["O", 0.289, 0.1781, 0.7396], ["O", 0.0971, 0.7493, 0.6982], ["O", 0.3361, 0.887, 0.7152], ["O", 0.856, 0.7848, 0.6889], ["O", 0.9703, 0.158, 0.3193], ["O", 0.644, 0.5241, 0.2183], ["O", 0.0951, 0.3709, 0.3781], ["O", 0.1704, 0.8326, 0.4237], ["O", 0.7325, 0.7038, 0.4872], ["Tb", 0.7207, 0.5276, 0.4152], ["Mg", 0.0498, 0.0792, 0.4584], ["O", 0.6369, 0.2689, 0.1419], ["Tb", 0.9422, 0.3774, 0.6671], ["Mg", 0.2693, 0.3655, 0.0856], ["Tb", 0.4561, 0.4724, 0.334], ["O", 0.5501, 0.6762, 0.7105], ["O", 0.1432, 0.6751, 0.2225], ["Tb", 0.1876, 0.4382, 0.8242], ["Tb", 0.6044, 0.7, 0.9025], ["O", 0.9766, 0.1688, 0.0673], ["O", 0.9358, 0.947, 0.4838], ["O", 0.4111, 0.1112, 0.5067], ["O", 0.2552, 0.52, 0.9989], ["O", 0.2616, 0.5944, 0.4846], ["O", 0.2238, 0.1722, 0.173], ["O", 0.0972, 0.4073, 0.1369], ["Tb", 0.9508, 0.6948, 0.8323], ["Tb", 0.3422, 0.2065, 0.3499], ["Mg", 0.1258, 0.7003, 0.5321], ["Mg", 0.4067, 0.2395, 0.6265], ["O", 0.1257, 0.021, 0.6452], ["O", 0.6891, 0.7596, 0.0671], ["Tb", 0.7465, 0.938, 0.9998], ["O", 0.405, 0.7695, 0.9484], ["Mg", 0.0854, 0.2614, 0.2382], ["O", 0.9922, 0.6596, 0.4342], ["Mg", 0.5893, 0.6905, 0.1961], ["Mg", 0.2371, 0.014, 0.7769], ["Mg", 0.5646, 0.0469, 0.5437], ["Mg", 0.2015, 0.4266, 0.4969], ["O", 0.4498, 0.0766, 0.9658], ["O", 0.114, 0.7193, 0.9477], ["O", 0.2004, 0.9794, 0.9436], ["O", 0.3412, 0.9015, 0.1899], ["Mg", 0.0776, 0.8717, 0.0176], ["Tb", 0.307, 0.7351, 0.3213], ["O", 0.908, 0.8397, 0.9792], ["Mg", 0.8549, 0.7377, 0.1237], ["Mg", 0.7355, 0.9053, 0.7015], ["Tb", 0.2545, 0.7388, 0.8187]]}, "structure_after_r2scan": {"lattice_angstrom": [[11.584, 0.003, -0.054], [0.003, 11.207, -0.109], [-0.054, -0.109, 11.522]], "sites_fractional": [["Mg", 0.7355, 0.9329, 0.2942], ["O", 0.8721, 0.83, 0.2699], ["O", 0.4222, 0.633, 0.1965], ["Tb", 0.4171, 0.5564, 0.5827], ["O", 0.4984, 0.1174, 0.2835], ["O", 0.7673, 0.0497, 0.1666], ["Mg", 0.0448, 0.8097, 0.298], ["Mg", 0.9281, 0.2915, 0.4144], ["O", 0.4814, 0.3903, 0.661], ["Mg", 0.5755, 0.7835, 0.4598], ["O", 0.2087, 0.0906, 0.4096], ["O", 0.5816, 0.1558, 0.6887], ["Mg", 0.8059, 0.4534, 0.8704], ["Tb", 0.0178, 0.5323, 0.2934], ["Tb", 0.0022, 0.3337, 0.9923], ["O", 0.9269, 0.5859, 0.1198], ["O", 0.8175, 0.3706, 0.0163], ["Mg", 0.8532, 0.1649, 0.8037], ["Tb", 0.2884, 0.9614, 0.5349], ["O", 0.5126, 0.6134, 0.4318], ["Mg", 0.1103, 0.6017, 0.0697], ["Mg", 0.1181, 0.1936, 0.6768], ["O", 0.8522, 0.4187, 0.3085], ["O", 0.7378, 0.1201, 0.9214], ["Mg", 0.734, 0.6531, 0.655], ["Mg", 0.379, 0.6133, 0.0348], ["O", 0.5177, 0.5316, 0.9655], ["O", 0.6941, 0.0416, 0.4265], ["O", 0.9933, 0.4902, 0.8395], ["O", 0.4871, 0.2968, 0.8971], ["O", 0.7818, 0.2499, 0.4896], ["O", 0.4143, 0.86, 0.433], ["Tb", 0.6769, 0.2077, 0.3243], ["O", 0.7832, 0.4895, 0.5945], ["Mg", 0.4726, 0.944, 0.2945], ["Mg", 0.5817, 0.1466, 0.8609], ["O", 0.0751, 0.9418, 0.1754], ["O", 0.7879, 0.3214, 0.761], ["O", 0.7648, 0.6123, 0.8345], ["Mg", 0.1466, 0.1188, 0.0455], ["Mg", 0.4879, 0.174, 0.127], ["O", 0.6294, 0.8838, 0.8437], ["Mg", 0.2106, 0.0011, 0.2575], ["O", 0.5959, 0.8919, 0.6015], ["O", 0.3459, 0.3971, 0.4266], ["O", 0.2042, 0.2681, 0.9655], ["Mg", 0.7945, 0.4714, 0.1543], ["Mg", 0.3498, 0.1958, 0.9126], ["O", 0.4136, 0.3408, 0.1542], ["O", 0.0118, 0.2475, 0.8083], ["Mg", 0.9776, 0.9171, 0.6559], ["Mg", 0.7769, 0.2033, 0.065], ["Mg", 0.4632, 0.4537, 0.8202], ["Mg", 0.9385, 0.0436, 0.195], ["O", 0.3182, 0.5463, 0.767], ["Mg", 0.3618, 0.9221, 0.0247], ["O", 0.1441, 0.3801, 0.645], ["O", 0.8449, 0.0345, 0.6963], ["Mg", 0.5457, 0.3822, 0.043], ["Mg", 0.8346, 0.0863, 0.5321], ["Mg", 0.4998, 0.8429, 0.7248], ["O", 0.9888, 0.209, 0.5607], ["Mg", 0.8673, 0.7897, 0.4519], ["O", 0.6004, 0.836, 0.2921], ["O", 0.5975, 0.3662, 0.4127], ["Tb", 0.6615, 0.3266, 0.6152], ["O", 0.2872, 0.1758, 0.7543], ["O", 0.0891, 0.7583, 0.6994], ["O", 0.3343, 0.8833, 0.7191], ["O", 0.8501, 0.7867, 0.6911], ["O", 0.9714, 0.1516, 0.3227], ["O", 0.653, 0.5391, 0.2211], ["O", 0.0791, 0.3774, 0.3909], ["O", 0.1713, 0.8489, 0.4148], ["O", 0.7279, 0.7069, 0.4858], ["Tb", 0.721, 0.5272, 0.4115], ["Mg", 0.0506, 0.0716, 0.4623], ["O", 0.6365, 0.2673, 0.1365], ["Tb", 0.9442, 0.3769, 0.6619], ["Mg", 0.2548, 0.3662, 0.0999], ["Tb", 0.476, 0.4694, 0.2976], ["O", 0.5423, 0.6642, 0.7089], ["O", 0.1419, 0.674, 0.2247], ["Tb", 0.1864, 0.4188, 0.8249], ["Tb", 0.6035, 0.6917, 0.9012], ["O", 0.9763, 0.1614, 0.068], ["O", 0.937, 0.9447, 0.4901], ["O", 0.4139, 0.1192, 0.522], ["O", 0.2436, 0.5139, 0.0008], ["O", 0.2473, 0.6131, 0.4983], ["O", 0.2257, 0.1723, 0.1935], ["O", 0.0951, 0.4002, 0.1519], ["Tb", 0.9484, 0.6988, 0.8318], ["Tb", 0.3491, 0.2107, 0.3647], ["Mg", 0.1163, 0.7198, 0.5304], ["Mg", 0.4216, 0.2221, 0.6621], ["O", 0.1257, 0.0175, 0.6492], ["O", 0.6862, 0.7606, 0.0665], ["Tb", 0.7414, 0.9391, 0.994], ["O", 0.3984, 0.7638, 0.9463], ["Mg", 0.0891, 0.258, 0.2571], ["O", 0.9893, 0.6727, 0.427], ["Mg", 0.5869, 0.6981, 0.1925], ["Mg", 0.2302, 0.0087, 0.7845], ["Mg", 0.5695, 0.0477, 0.5462], ["Mg", 0.1961, 0.4386, 0.4949], ["O", 0.4515, 0.0741, 0.9874], ["O", 0.1136, 0.7208, 0.9453], ["O", 0.2022, 0.979, 0.9508], ["O", 0.3388, 0.904, 0.1966], ["Mg", 0.0771, 0.8732, 0.0187], ["Tb", 0.3073, 0.7286, 0.3264], ["O", 0.9069, 0.8421, 0.9824], ["Mg", 0.8508, 0.74, 0.1212], ["Mg", 0.7302, 0.9111, 0.7047], ["Tb", 0.2527, 0.7281, 0.8142]]}, "run_times": ["r²SCAN and HSE06 on the channel's crystal in our DFT code (4 atoms): 11 s on 16 vCPUs (Intel Xeon).", "melt, quench and vibrations of the glass with PET-MAD, 6 runs (116 atoms): 1,697 to 2,858 s each on 4 vCPUs (AMD EPYC).", "r²SCAN relaxation of the glass in our DFT code, 6 runs (116 atoms): 126 to 514 s each on 16 vCPUs (Intel Xeon).", "levels of the glass in our DFT code, once with HSE06 and twice with dielectric-dependent PBE0, 6 runs (116 atoms): 376 to 1,249 s each on 16 vCPUs (Intel Xeon).", "melt and quench of the insulator on the channel with PET-MAD, 10 runs (306 atoms): 1,221 to 1,643 s each on 16 vCPUs (AMD EPYC, Intel Xeon).", "r²SCAN relaxation of the stack in our DFT code, 10 runs (396 atoms): 517 to 2,333 s each on 16 vCPUs (Intel Xeon)."]}